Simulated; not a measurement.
{"step": "CH2C(CH)CH* → CH2CCH* + CH*", "face": "RuAl(110)", "about": "Part of a network of reactions for the thermal atomic layer deposition of RuAl on itself. The slab was cut from the crystal at rev-vdW-DF2's lattice (a = 2.993 Å), and is 6.3 Å thick, with its lowest 50% of atoms held and Al and Ru outermost. In rev-vdW-DF2 its surface energy is 42% above that of the lowest face that was tried, (100), at chemical potentials midway between those of the film's equilibria with its two neighbouring solids. In rev-vdW-DF2's tests of this slab with Cl, CO and an adatom, a finer k-mesh than the energies' moved an energy of adsorption by up to 0.007 eV (0.4%), a wider cell (where the site was the same) by 0.01 eV (0.6%), and more held layers by 0.05 eV (2.7%), where the percentages are of those energies' mean size. The clean slab has no moment in rev-vdW-DF2, but r²SCAN+rVV10 has a magnetic state that is 1 meV an atom lower, which isn't used.", "method": "Plane-wave PAW DFT in our DFT code. rev-vdW-DF2 made the structures and vibrations, from starts that learned potentials proposed, and r²SCAN+rVV10, optB88-vdW and RPBE are single points on those structures. optB88-vdW is close kin to rev-vdW-DF2, so their agreement shows little, and RPBE has no dispersion, so it binds large fragments too weakly. A star marks what is adsorbed. Each fragment is alone in its cell on a clean face, where a film that grows is crowded and rough. Energies are electronic, with no zero-point energy unless they say so. The slab is Al32Ru32, with its lowest 32 atoms held, in a cell of 1.01 nm² by 22.5 Å, with a dipole correction. Its k-mesh is 2×2 shifted for structures and 3×3 for energies, which are extrapolated from a Gaussian smearing of 0.2 eV. Each energy had a search for lower electronic states. rev-vdW-DF2's also tested for a magnet, and the other methods have spin only where it found one. Wavenumbers are with the slab held still, so by the reduced mass the stretch of a bond to one of its atoms is too low, by up to about half where that atom is much the lighter. Reactants and products are each at their lowest found, and apart, from runs that aren't among those timed here. Atoms count as bonded within 1.22 times the sum of their covalent radii plus 0.1 Å, and hollows of different stacking aren't told apart.", "search": "The learned potential PET-MAD began 18 scans and 40 guesses with the bonds half made, and refined the lowest, which it also tried at 24 other places. Another learned potential climbed from 32 copies of the lowest tops. DFT tried 2 of the lowest paths, and a lower one may exist. Moves between sites and conformers are taken to be faster than the step. One calculator jumped between all these structures, which is the likely cause of any warning on its trajectory's energy.", "known_errors": ["Against 15 barriers of small molecules on Ru, Rh, Ir and NiAl, derived from measurements (three are those of functionals that match molecular beams, one of them RPBE), the mean absolute error was 0.41 eV (46% of the mean size) in rev-vdW-DF2, 0.50 (55%) in r²SCAN+rVV10, 0.35 (39%) in optB88-vdW and 0.16 (18%) in RPBE. On average rev-vdW-DF2 put the 7 from the gas 0.56 eV (77%) too low, the 5 splittings on the surface 0.29 eV (31%) too low and the 3 recombinations 0.28 eV (22%) too high. In rev-vdW-DF2, 29 differences between them of over 0.2 eV (0.87 on average) were 58% off, and 86% had the right sign. So rev-vdW-DF2 missed our pass mark (0.2 eV and 25%, with differences under 50% off and 85% right in sign). RPBE met it. Trends between faces are barely tested. No measured case had a halogen, a precursor or a large ligand, or was on Mo or a silicide.", "A random 162 steps were searched again on PET-MAD alone, about three times as hard and from another seed. In rev-vdW-DF2 its top was over 0.1 eV lower (about 14% of a typical barrier) in 24, and that much higher in 11. Only 10 of the lower ones were converged saddles that lead to the products, and those were at most 0.5 eV lower.", "As a test of the program alone, VASP made r²SCAN+rVV10 single points on the same structures for 1099 steps of smaller fragments without spin. Its barriers differed from our DFT code's by a mean 0.004 eV (0.6% of their mean size), and by at most 0.03."], "outcome": "The top is a saddle that was converged on DFT's forces, with a negative curvature along its mode. DFT relaxations from its two sides gave the structures before and after it. Those could stop at 0.05 eV/Å, so either may be a shelf and no true minimum.", "top_above_the_reactants_eV": {"rev-vdW-DF2": 0.25, "r²SCAN+rVV10": 0.24, "optB88-vdW": 0.24, "RPBE": 0.27, "range": "0.03 eV, 12% of their mean size (0.01 eV without RPBE)"}, "reaction_energy_eV": {"rev-vdW-DF2": -0.74, "r²SCAN+rVV10": -0.81, "optB88-vdW": -0.73, "RPBE": -0.78, "range": "0.08 eV, 10% of their mean size (0.08 eV without RPBE)", "signs": "agree"}, "rates": {"about": "By transition-state theory, at kT/h over the highest in free energy of the top and the two sides, with no tunnelling, diffusion or count of equivalent paths. Where two fragments meet, a constant is per site, and is to be multiplied by both coverages. The adsorbate's atoms vibrate harmonically on a rigid slab, with imaginary modes and those under 50 cm⁻¹ raised to that, which understates the entropy of what is loosely bound.", "°C": [200, 300, 400], "forward": {"rev-vdW-DF2_zero_point_change_to_the_top_eV": -0.04, "rev-vdW-DF2_prefactor_over_the_top_at_300_°C_per_s": "8.7e+12", "log10_rate_constant_per_s": {"rev-vdW-DF2": [10.7, 11.2, 11.5], "r²SCAN+rVV10": [10.8, 11.2, 11.5], "optB88-vdW": [10.8, 11.2, 11.5], "RPBE": [10.5, 11.0, 11.3], "range": [0.3, 0.2, 0.2], "range_without_RPBE": [0.1, 0.0, 0.0]}}, "backward": {"rev-vdW-DF2_zero_point_change_to_the_top_eV": 0.0, "rev-vdW-DF2_prefactor_over_the_top_at_300_°C_per_s": "2.2e+12", "log10_rate_constant_per_s": {"rev-vdW-DF2": [1.9, 3.7, 5.0], "r²SCAN+rVV10": [1.2, 3.2, 4.5], "optB88-vdW": [2.0, 3.8, 5.1], "RPBE": [1.2, 3.2, 4.5], "range": [0.8, 0.6, 0.6], "range_without_RPBE": [0.8, 0.6, 0.6]}}}, "in_rev-vdW-DF2": {"apart": {"CH2C(CH)CH*": "C to 1 Al and 2 Ru (×2); C to 1 Al and 1 Ru; C to 1 Ru", "CH*": "C to 2 Al and 2 Ru", "CH2CCH*": "C to 2 Al and 1 Ru (×2); C to 1 Ru"}, "along_the_path": {"before": {"eV_against_the_top_on_the_structures_mesh": -0.26, "parting_C3–C4_Å": 1.59, "bonded": "C to 1 Al and 2 Ru (×2); C to 1 Al and 1 Ru; C to 1 Ru"}, "top": {"eV_against_the_top_on_the_structures_mesh": 0.0, "parting_C3–C4_Å": 2.07, "bonded": "C to 1 Al and 2 Ru (×2); C to 1 Al and 1 Ru; C to 1 Ru"}, "after": {"eV_against_the_top_on_the_structures_mesh": -0.91, "parting_C3–C4_Å": 3.65, "bonded": "C to 1 Al and 2 Ru (×2); C to 2 Al and 2 Ru; C to 1 Ru"}}, "at_the_top": {"bonds_to_the_slab_Å": {"C1–Ru(s)": [2.01, 2.27], "C1–Al(s)": [2.55], "C3–Al(s)": [2.1], "C3–Ru(s)": [2.15], "C4–Al(s)": [2.0], "C4–Ru(s)": [2.03, 2.12], "C6–Ru(s)": [2.29]}, "own_bonds_Å": {"C1–H2": 1.1, "C1–C3": 1.43, "C4–H5": 1.1, "C3–C6": 1.42, "C6–H7": 1.1, "C6–H8": 1.09}, "bader_charge_e": -1.48, "bader_charges_e": {"C1": -0.34, "H2": 0.05, "C3": -0.4, "C4": -0.76, "H5": 0.07, "C6": -0.18, "H7": 0.01, "H8": 0.05}, "work_function_eV": {"clean": 4.91, "with_it": 4.5}, "d_band_centre_of_the_bonded_atoms_when_clean_eV": -0.83, "largest_move_of_a_slab_atom_Å": 0.28, "wavenumbers_cm-1": "235i 201 232 265 306 387 440 487 545 588 594 701 720 863 917 938 1033 1094 1309 1420 2934 2959 2987 3060", "structure_Å": "C1 0.00 0.00 1.61; H2 0.49 -0.48 2.47; C3 -0.37 1.38 1.68; C4 -2.22 2.20 1.27; H5 -2.48 2.29 2.34; C6 0.55 2.34 2.17; H7 0.21 3.39 2.27; H8 1.30 2.05 2.91; Al(s) -1.28 1.25 -0.21; Ru(s) -0.42 -1.18 0.04; Ru(s) 1.24 1.32 0.24; Ru(s) -2.14 3.81 0.04; Ru(s) -3.79 1.38 0.10"}}, "run_times": ["a search for a fragment's poses with the learned potential PET-MAD (72 atoms): 218 s on 16 vCPUs (AMD EPYC).", "a search for a step's saddles with the learned potential PET-MAD (72 atoms): 203 s on 16 vCPUs (Intel Xeon).", "rev-vdW-DF2 search for a saddle and its ends in our DFT code, with the learned potential PET-MAD choosing the steps (72 atoms): 457 s on 16 vCPUs (Intel Xeon).", "rev-vdW-DF2 relaxation of a slab in our DFT code (64 atoms): 22 s on 16 vCPUs (AMD EPYC).", "rev-vdW-DF2 single point on a slab in our DFT code, with a search for lower electronic states, 3 runs (64 to 72 atoms): 40 to 566 s each on 16 vCPUs (AMD EPYC, Intel Xeon).", "r²SCAN+rVV10 single point on a slab in our DFT code, with a search for lower electronic states, 2 runs (64 to 72 atoms): 60 to 222 s each on 16 vCPUs (AMD EPYC, Intel Xeon).", "optB88-vdW single point on a slab in our DFT code, with a search for lower electronic states, 2 runs (64 to 72 atoms): 33 to 61 s each on 16 vCPUs (AMD EPYC, Intel Xeon).", "RPBE single point on a slab in our DFT code, with a search for lower electronic states, 2 runs (64 to 72 atoms): 22 to 33 s each on 16 vCPUs (AMD EPYC, Intel Xeon).", "searches for saddles and their ends with a learned potential, and not DFT (72 atoms): 22 s on one shared H100.", "rev-vdW-DF2 force constants of an adsorbate by finite differences in our DFT code, 2 runs (72 atoms): 226 to 443 s each on 16 vCPUs (AMD EPYC, Intel Xeon)."]}